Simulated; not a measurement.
{"formula": "PrSbTe", "space_group": "P4/nmm", "property": "surface energy and work function", "of": {"face": "(1 0 0)", "termination": "PrSbTe, with PrSbTe at 2.17 Å beneath it as cut"}, "method": {"name": "r²SCAN+rVV10 on a slab", "program": "our DFT code", "known_error": "In our r²SCAN tests, work functions were 0.2 eV too low on average and up to 0.7 (37 faces of 16 crystals), and five elements' mean surface energies within 21% of measurement; compounds' are untested."}, "notes": ["The surface stress is rough: in our test on one face of a metal, it went from 0.8 to 1.9 N/m with the mesh and the thickness.", "The cut breaks 9.6 Pr–Te (3.22 Å), 4.8 Pr–Sb (3.43 Å) and 4.8 Sb–Sb (3.07 Å) bonds per nm², for the two new faces together.", "The slab is bare and stoichiometric. A learned potential (PET-OMat) chose its cut and starting positions, from which r²SCAN+rVV10 relaxed it. A reconstruction may have been missed, and no other thickness was tried.", "The values leave out spin–orbit coupling.", "The remaining notes are on the crystal's structure and ground state.", "Pr is calculated as trivalent, with its 4f electrons held in the core, so their moment and levels are left out. Its PAW file is pslibrary's, regenerated with an added f projector that was set by agreement with VASP.", "The ground state's values with spin–orbit coupling are our DFT code's without it, plus the changes that VASP finds in r²SCAN, since our DFT code can't add it with our PAW files that hold 4f electrons in the core."], "structure": {"origin_choice": 2, "cell": {"a": 4.341, "c": 9.627}, "sites": [["Pr", "2c", 0.25, 0.25, 0.2758], ["Sb", "2a", 0.75, 0.25, 0], ["Te", "2c", 0.25, 0.25, 0.6233]], "relaxed_in": "r²SCAN+rVV10", "starting_structure": "a calculated one from the Materials Project", "slab": {"atoms": 24, "thickness_A": 17.4, "surface_cell": {"a": 4.34, "b": 9.63, "gamma": 90.0}}}, "values": {"surface_energy_J_per_m2": 0.95, "work_function_eV": 4.35, "tensile_surface_stress_averaged_over_directions_N_per_m": 0.6, "outer_atoms_move_out_from_slab_middle_A": {"Pr": -0.28, "Sb": 0.02, "Te": 0.25}}, "ground_state": {"method": "r²SCAN+rVV10", "program": "our DFT code", "energy_above_hull_meV_per_atom": 0, "magnetic_order_without_4f_moments": "none"}, "notes_on_the_results": {"notes": ["The slab has a gap of 0.15 eV, at whose middle the Fermi level is taken.", "Another cut of this face gives 1.0 J/m²."]}, "run_times": {"this_property": ["The learned potential PET-OMat, first guess at the structure, which DFT may not use (6 atoms): 9 s on 4 vCPUs (AMD EPYC).", "The learned potential PET-OMat, screening and relaxations of candidate slabs, 3 runs (at most 128 atoms): from 36 s (1 face) to 1.7 min (12 faces) on 16 vCPUs (AMD EPYC), summing to 2.9 min.", "Our DFT code, r²SCAN+rVV10 relaxation in a fixed cell, 4 runs (cell with vacuum): from 17 s (12 atoms, 81 k-points, 6 steps) to 2.5 min (48 atoms, 20 k-points, 6 steps) on 16 vCPUs (AMD EPYC), summing to 4.8 min.", "Our DFT code, r²SCAN+rVV10 single point, 6 runs: from 14 s (12 atoms, 169 k-points, cell with vacuum) to 2.4 min (48 atoms, 42 k-points, cell with vacuum) on 16 vCPUs (AMD EPYC), summing to 4.8 min.", "Our DFT code, r²SCAN+rVV10 single point, 2 runs (6 atoms): 17 s (1,183 k-points) and 29 s (1,170 k-points) on 4 vCPUs (AMD EPYC).", "Our DFT code, r²SCAN+rVV10 single point with band energies, 2 runs (24 atoms, 78 k-points, bands at 21 k-points, cell with vacuum): 54 to 71 s each on 16 vCPUs (AMD EPYC).", "Together these used 4.0 vCPU-hours.", "These runs were for 4 cuts of its faces together."]}}